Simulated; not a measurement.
{"film": "amorphous In–Zn oxide (In:Zn = 1:5)", "defect": "one added H", "series": "Added H atoms in amorphous In–Zn oxide (In:Zn = 1:5), from site to site", "method": "Plane-wave PAW DFT in our DFT code, at the one k-point (¼, ¼, ¼) and at the film's own fixed lattice. r²SCAN found the structures, with the middle of a smooth cutoff at 330 eV in the searches and then at 540 eV. HSE06, DD-PBE0 and HISS are single points at those structures, at 510 eV. DD-PBE0 has 1/ε∞ = 0.253 of exact exchange, by the film's calculated ε∞, and HISS is a double range-separated hybrid. An even number of electrons was relaxed without spin, and then tested for a lower magnetic state in r²SCAN, but in the hybrids only at saddles with a narrow gap. \"HSE06, relaxed\" is no single point, but has each structure converged again in HSE06. At each charge DFT relaxed starting structures about the site, and for a full shell that stayed there a learned potential proposed more. The lowest form at the site was taken, which needn't be the lowest in the cell. Where hops were searched, it then settled, step by step, into any lower minimum that it reaches with its electrons kept, either over less than 0.2 eV or, if that minimum is no hop away, by a way no higher than its lowest hop. Values are for the settled form unless they say otherwise. H was searched throughout one sphere, of radius 3.5 Å about an O, so its forms lie at different places. At +1 it's a hydroxyl. At −1 it was searched as H⁻ on metal, and separately as a hydroxyl beside two electrons that metals trap within 4.2 Å of the H, and a level takes the lower of those in each method unless it says otherwise. That second search mostly began by drawing two metals together as the O between them made way. It had no learned potential, hops or settling, so how fast its form arises is unknown, and charge 0 wasn't started from it. A hop moves an O or H by over 1.5 Å to another site, or changes what an H is bonded to. It keeps any trapped electrons at every minimum and saddle on its way, and in r²SCAN has a barrier back of at least 0.15 eV. Its barrier is r²SCAN's highest saddle over the start, with no zero-point energy or correction for images. Where it has several, those within 0.1 eV of that one were tested too, and some lower ones, as where its prefactor is large. Its rate adds the waiting time over any of them that lengthens the wait by a quarter or more in some method. An untested one may still be the slowest. A rate is along that one way, and counts no time in any minimum but the start. A hop's end may fall further. A single hop may be undone, so these aren't the activation energies of diffusion. Climbing-image nudged elastic bands (NEBs) ran towards the likeliest neighbouring minima. A saddle was sought at each hump, and any that converged was relaxed down both sides, until saddles, or NEBs with no hump, joined the two ends, or a few rounds had run. The lowest hops found are given, with each sort of end in turn. Rates are from harmonic transition-state theory with quantum modes and no thermal expansion, times Skodje and Truhlar's tunnelling factor for a parabolic barrier. A prefactor is one saddle's rate divided by exp(−barrier/kT), so it includes the zero-point energy, which the barrier leaves out. Every method's rate has r²SCAN's prefactor, in which any other mode within 15 cm⁻¹ of zero counts as 15. The modes are the whole cell's, at the lower cutoff. Structures and charges are r²SCAN's. In, Ga and Zn count as bonded to O within 2.65, 2.35 and 2.5 Å, and to H within 2.45, 2.2 and 2.25. A bond to O is broken or made if it passes that by 0.15 Å on both sides. Coordinates are in Å from the O, the vacant site, the H or the middle of two H.", "film's_making": "The film is modelled by 6 cubic, periodic and stoichiometric cells of 150 atoms, with no surface and no hydrogen of their own. A learned potential cooled each from a melt, at 30 K/ps from 1,900 to 700 K, at no pressure. Most compositions were cooled more slowly, but those like this one then tend to crystallise. 2 more of this film's cells were dropped for beginning to crystallise. r²SCAN relaxed the cells to zero pressure, though a cube keeps a shear stress of about 1 GPa, and aged them: it put a vacancy (neutral, and +2) or a proton at each O, or a hydride beside each metal atom, relaxed, undid that and relaxed again, and kept any form that was over 0.04 eV lower with no O–O or metal–metal bond. A wider search can still find lower ones. A sputtered or ALD film isn't made so, and its structure may differ.", "known_errors": "At 34 sites r²SCAN's search was repeated with twice the effort and another seed. Of their 50 lowest barriers, 37 stayed within 0.05 eV. The rest moved by a median of 24%, and three several-fold, mostly as the defect began in another form. At the full cutoff and with opposite finite differences, 12 hops' r²SCAN prefactors moved by 0.08 of a decade (root mean square; 20%), but the harmonic approximation itself wasn't tested. Converged again in cells eight times as large, in r²SCAN at the lower cutoff, 61 barriers moved by 0.10 eV (root mean square; 12% of their mean), and most where the defect rearranges the film widely. Nine more had saddles whose filled level lay over r²SCAN's conduction edge or within 0.3 eV of it, and at least four of those ionised. Even with their electrons kept at the defect, the nine fell by 25% on average (17% in HSE06 at those structures), and two by over 75%. At the same structures, 31 r²SCAN barriers differed in VASP by 0.05 eV (root mean square; 6%). Against the RPA at the same structures, 36 barriers of defects with H were on average 12% lower in r²SCAN, and 7 to 8% in HSE06 and DD-PBE0, while HISS's scattered by 12%. For 24 of bare vacancies, the root mean square difference was 5% in HSE06 and DD-PBE0, 10% in r²SCAN and 14% in HISS. ", "lab_check": "We found no measurement of single hops in a film, or of H⁻'s, so only H⁺'s long-range diffusion was tested. For H⁺ in crystalline In₂O₃, HSE06's diffusivity at 450 °C was 6 times the measured one, within our bar of 30 times, but its activation energy was 44% (0.21 eV) too high, which misses our bar of 25%. In amorphous InGaZnO₄, HSE06's diffusivity (a geometric mean of eight cells) was off from four measured ones by a factor of 12 (from the logarithms' root mean square), within the bar of 30, being about 12 times too low at 100 °C and 19 times too high at 400. Its activation energy was 54% (0.44 eV) over the slope through those four, which misses the bar of 25%, and the other methods' were 46 to 68% over. The search was widened after the first comparison, in which HSE06 had a factor of 14 and 61%. The four are from one study, by way of a later paper's figure, of films rich in H whose ratio we took to be 1:1:1, and don't lie on one line: deuterium's slope up to 200 °C is 0.89 eV, and H's from 300 °C is 1.29. In crystalline ZnO, where we set no bar as measured slopes disagree, HSE06's diffusivity at 300 °C was about 85 times two measured ones, which traps may lower. Models of films' anneals and transistors' drift that were built on like calculations have missed their tests against measurements.", "cell": {"atoms": "In12 Zn60 O78", "side_Å": 12.18, "film's_density_g/cm³": 5.92}, "site": "cell 5, site 81, an O that was chosen at random, apart from its cell's others", "charges": [{"charge": "+1", "start": {"hydrogen_is": "a hydroxyl", "hydrogen": [{"nearest_O_Å": 1.011, "next_O_Å": 1.6, "between_those_O_Å": 2.59, "nearest_O's_metals": "Zn at 1.95 Å (4 O), Zn at 1.97 Å (4 O), Zn at 2.08 Å (5 O)", "Bader_charge_e": 0.62}]}, "search": "30 relaxations at neighbouring places, 78 NEBs and 94 saddles, after pooling with another search in this cell", "hops": [{"hop": "the proton moves to another O", "saddles_on_the_way": 2, "H_moves_Å": [1.51], "film's_change": {"furthest_move": "Zn by 1.13 Å", "move_over_0.5_Å": "4 Zn and 1 O", "bonds_broken": "1 In–O and 4 Zn–O", "bonds_made": "3 Zn–O"}, "saddle": {"its_unstable_mode_moves_most": "H", "hydrogen": [{"nearest_O_Å": 1.178, "next_O_Å": 1.26, "between_those_O_Å": 2.43, "nearest_O's_metals": "Zn at 1.94 Å (4 O), Zn at 1.96 Å (4 O), Zn at 2.04 Å (4 O)", "Bader_charge_e": 0.6}], "imaginary_wavenumber_cm⁻¹": 722}, "end": {"hydrogen_is": "a hydroxyl", "hydrogen": [{"nearest_O_Å": 1.001, "next_O_Å": 1.66, "between_those_O_Å": 2.65, "nearest_O's_metals": "Zn at 2.01 Å (4 O), Zn at 2.08 Å (4 O), Zn at 2.38 Å (5 O)", "Bader_charge_e": 0.6}]}, "end_over_the_start_eV": {"r²SCAN": 0.38, "HSE06": 0.43, "DD-PBE0": 0.43, "HISS": 0.55, "HSE06, relaxed": 0.42}, "barrier_eV": {"r²SCAN": 0.55, "HSE06": 0.61, "DD-PBE0": 0.62, "HISS": 0.78, "HSE06, relaxed": 0.61}, "barrier's_range_across_methods": {"eV": 0.23, "percent_of_their_mean": 37}, "zero-point_change_eV": -0.17, "rates": {"100 °C": {"prefactor_THz": 3200.0, "log10_of_the_rate_per_second": {"r²SCAN": 8.0, "HSE06": 7.3, "DD-PBE0": 7.2, "HISS": 4.9, "HSE06, relaxed": 7.3}, "range_in_decades": 3.1, "H's_rate_over_D's": 2.9}, "250 °C": {"prefactor_THz": 1100.0, "log10_of_the_rate_per_second": {"r²SCAN": 9.7, "HSE06": 9.2, "DD-PBE0": 9.1, "HISS": 7.5, "HSE06, relaxed": 9.2}, "range_in_decades": 2.2, "H's_rate_over_D's": 2.2}, "400 °C": {"prefactor_THz": 640.0, "log10_of_the_rate_per_second": {"r²SCAN": 10.7, "HSE06": 10.2, "DD-PBE0": 10.2, "HISS": 8.9, "HSE06, relaxed": 10.3}, "range_in_decades": 1.7, "H's_rate_over_D's": 1.9}}}, {"hop": "the proton moves to another O", "saddles_on_the_way": 2, "H_moves_Å": [1.08], "film's_change": {"furthest_move": "Zn by 2.16 Å", "move_over_0.5_Å": "5 Zn and 1 O", "bonds_broken": "7 Zn–O", "bonds_made": "8 Zn–O"}, "saddle": {"its_unstable_mode_moves_most": "H", "hydrogen": [{"nearest_O_Å": 1.182, "next_O_Å": 1.25, "between_those_O_Å": 2.42, "nearest_O's_metals": "Zn at 1.99 Å (4 O), Zn at 2.02 Å (4 O), Zn at 2.10 Å (4 O)", "Bader_charge_e": 0.6}], "atoms_within_3.5_Å_of_the_moving_H_xyz": "H 0.00 0.00 0.00; O 0.88 -0.74 -0.25; O -1.03 0.70 0.09; Zn 0.90 0.64 -1.68; Zn 0.57 -1.13 1.79; Zn -2.09 -0.93 0.18; O 0.87 0.87 2.12; Zn -1.41 1.90 -1.31; Zn -1.04 1.69 1.88; O -1.39 -1.69 1.81; Zn 2.85 -0.52 0.17; Zn 1.91 2.05 0.96; O 1.46 2.45 -0.97; O -1.93 -2.24 -1.29; O -0.58 1.23 -3.03; Zn -0.48 -3.29 -0.23", "imaginary_wavenumber_cm⁻¹": 654}, "end": {"hydrogen_is": "a hydroxyl", "hydrogen": [{"nearest_O_Å": 0.974, "next_O_Å": 1.88, "between_those_O_Å": 2.78, "nearest_O's_metals": "Zn at 2.01 Å (4 O), Zn at 2.09 Å (4 O), Zn at 2.18 Å (5 O)", "Bader_charge_e": 0.55}]}, "end_over_the_start_eV": {"r²SCAN": 0.5, "HSE06": 0.56, "DD-PBE0": 0.56, "HISS": 0.68, "HSE06, relaxed": 0.55}, "barrier's_range_across_methods": {"eV": 0.19, "percent_of_their_mean": 23}, "zero-point_change_eV": -0.16, "rates": {"100 °C": {"prefactor_THz": 1000.0, "log10_of_the_rate_per_second": {"r²SCAN": 4.9, "HSE06": 4.4, "DD-PBE0": 4.3, "HISS": 2.3, "HSE06, relaxed": 4.4}, "range_in_decades": 2.6, "H's_rate_over_D's": 3.4}, "250 °C": {"prefactor_THz": 300.0, "log10_of_the_rate_per_second": {"r²SCAN": 7.3, "HSE06": 6.9, "DD-PBE0": 6.8, "HISS": 5.5, "HSE06, relaxed": 6.9}, "range_in_decades": 1.8, "H's_rate_over_D's": 2.4}, "400 °C": {"prefactor_THz": 170.0, "log10_of_the_rate_per_second": {"r²SCAN": 8.6, "HSE06": 8.4, "DD-PBE0": 8.3, "HISS": 7.2, "HSE06, relaxed": 8.4}, "range_in_decades": 1.4, "H's_rate_over_D's": 2.0}}}, {"hop": "the proton moves to another O", "saddles_on_the_way": 3, "at_the_highest": "H turns on its O", "H_moves_Å": [3.47], "film's_change": {"furthest_move": "Zn by 1.08 Å", "move_over_0.5_Å": "3 Zn and 1 O", "bonds_broken": "3 Zn–O", "bonds_made": "5 Zn–O"}, "saddle": {"its_unstable_mode_moves_most": "H", "hydrogen": [{"nearest_O_Å": 0.963, "next_O_Å": 2.03, "between_those_O_Å": 2.73, "nearest_O's_metals": "Zn at 1.93 Å (4 O), Zn at 1.96 Å (4 O), Zn at 2.37 Å (5 O)", "Bader_charge_e": 0.55}], "atoms_within_3.5_Å_of_the_moving_H_xyz": "H 0.00 0.00 0.00; O 0.01 -0.30 -0.91; O -1.52 0.91 0.99; Zn 0.40 1.05 1.75; Zn -0.58 -2.16 -0.68; Zn -2.26 0.38 -0.86; Zn 1.06 0.83 -2.06; O 2.06 -0.07 1.34; O -0.03 -2.71 1.09; Zn 1.85 -2.03 1.01; O -2.51 -1.69 -0.81; O 0.65 2.89 1.34; Zn 0.39 3.22 -0.58; O 0.07 -0.08 3.31; Zn -2.03 0.09 2.66; Zn 3.35 0.94 0.28", "imaginary_wavenumber_cm⁻¹": 322}, "end": {"hydrogen_is": "a hydroxyl", "hydrogen": [{"nearest_O_Å": 0.985, "next_O_Å": 1.85, "between_those_O_Å": 2.84, "nearest_O's_metals": "Zn at 1.98 Å (4 O), Zn at 2.22 Å (5 O), In at 2.30 Å (6 O)", "Bader_charge_e": 0.58}]}, "end_over_the_start_eV": {"r²SCAN": 0.33, "HSE06": 0.41, "DD-PBE0": 0.41, "HISS": 0.59, "HSE06, relaxed": 0.39}, "barrier_eV": {"r²SCAN": 0.81, "HSE06": 0.88, "DD-PBE0": 0.88, "HISS": 0.99, "HSE06, relaxed": 0.88}, "barrier's_range_across_methods": {"eV": 0.18, "percent_of_their_mean": 20}, "zero-point_change_eV": -0.06, "rates": {"100 °C": {"prefactor_THz": 170.0, "log10_of_the_rate_per_second": {"r²SCAN": 3.3, "HSE06": 2.3, "DD-PBE0": 2.3, "HISS": 0.8, "HSE06, relaxed": 2.3}, "range_in_decades": 2.5, "H's_rate_over_D's": 1.2}, "250 °C": {"prefactor_THz": 150.0, "log10_of_the_rate_per_second": {"r²SCAN": 6.4, "HSE06": 5.7, "DD-PBE0": 5.7, "HISS": 4.6, "HSE06, relaxed": 5.7}, "range_in_decades": 1.8, "H's_rate_over_D's": 1.2}, "400 °C": {"prefactor_THz": 160.0, "log10_of_the_rate_per_second": {"r²SCAN": 8.1, "HSE06": 7.6, "DD-PBE0": 7.6, "HISS": 6.8, "HSE06, relaxed": 7.6}, "range_in_decades": 1.4, "H's_rate_over_D's": 1.2}}}], "notes": ["The search ended while the defect was still finding lower forms, so few of this one's hops were tried."]}, {"charge": "−1", "start": {"hydrogen_is": "H on metal", "hydrogen": [{"nearest_O_Å": 2.525, "its_metals": "Zn at 1.67 Å (3 O), Zn at 1.73 Å (2 O), Zn at 1.93 Å (3 O)", "Bader_charge_e": -0.44}]}, "search": "60 relaxations at neighbouring places, 21 NEBs and 28 saddles", "ionising": "It can give electrons to the conduction band, as it becomes a hydroxyl. In r²SCAN the lowest such way found has its top 1.40 eV over the start. That is only an upper bound, and has no rate, since the band lies well over its true edge at this k-point.", "hops": [{"hop": "H moves among the metals", "saddles_on_the_way": 1, "at_the_highest": "a rearrangement on the way", "H_moves_Å": [1.63], "film's_change": {"furthest_move": "O by 1.19 Å", "move_over_0.5_Å": "3 O and 3 Zn", "bonds_broken": "2 In–O and 4 Zn–O", "bonds_made": "5 Zn–O"}, "saddle": {"its_unstable_mode_moves_most": "O", "hydrogen": [{"nearest_O_Å": 2.352, "its_metals": "Zn at 1.64 Å (3 O), Zn at 1.67 Å (2 O)", "Bader_charge_e": -0.4}], "moving_O's_metals": "Zn at 1.98 Å (4 O), In at 2.06 Å (6 O), In at 2.13 Å (5 O)", "atoms_within_3.5_Å_of_the_moving_O_xyz": "O 0.00 0.00 0.00; Zn 1.52 -0.45 1.18; In -1.68 1.07 -0.53; In 1.27 0.36 -1.67; O -0.26 1.86 -2.00; O 2.49 -1.11 -0.42; Zn 0.37 2.15 1.77; O 2.12 1.45 1.33; O -2.30 -0.65 -1.77; O 0.70 -1.74 2.39; O -0.20 -3.05 -0.49; O -1.57 2.23 1.55; Zn -0.68 -2.73 1.49; In -0.89 -2.13 -2.20; O 0.76 -1.19 -3.01", "imaginary_wavenumber_cm⁻¹": 35}, "end": {"hydrogen_is": "H on metal", "hydrogen": [{"nearest_O_Å": 2.384, "its_metals": "Zn at 1.64 Å (3 O), Zn at 1.69 Å (3 O)", "Bader_charge_e": -0.4}]}, "end_over_the_start_eV": {"r²SCAN": 0.48, "HSE06": 0.39, "DD-PBE0": 0.39, "HISS": 0.43, "HSE06, relaxed": 0.39}, "barrier_eV": {"r²SCAN": 0.7, "HSE06": 0.68, "DD-PBE0": 0.68, "HISS": 0.72, "HSE06, relaxed": 0.68}, "barrier's_range_across_methods": {"eV": 0.04, "percent_of_their_mean": 6}, "zero-point_change_eV": 0.01, "rates": {"100 °C": {"prefactor_THz": 6.1, "log10_of_the_rate_per_second": {"r²SCAN": 3.3, "HSE06": 3.6, "DD-PBE0": 3.6, "HISS": 3.0, "HSE06, relaxed": 3.6}, "range_in_decades": 0.6, "H's_rate_over_D's": 0.9}, "250 °C": {"prefactor_THz": 7.0, "log10_of_the_rate_per_second": {"r²SCAN": 6.1, "HSE06": 6.3, "DD-PBE0": 6.3, "HISS": 5.9, "HSE06, relaxed": 6.3}, "range_in_decades": 0.4, "H's_rate_over_D's": 0.9}, "400 °C": {"prefactor_THz": 7.5, "log10_of_the_rate_per_second": {"r²SCAN": 7.6, "HSE06": 7.8, "DD-PBE0": 7.8, "HISS": 7.5, "HSE06, relaxed": 7.8}, "range_in_decades": 0.3, "H's_rate_over_D's": 0.9}}}, {"hop": "from H on metal to a hydroxyl", "saddles_on_the_way": 3, "H_moves_Å": [0.97], "film's_change": {"furthest_move": "O by 1.69 Å", "move_over_0.5_Å": "2 O and 1 Zn", "bonds_broken": "2 In–O and 2 Zn–O", "bonds_made": "3 Zn–O"}, "saddle": {"its_unstable_mode_moves_most": "H", "hydrogen": [{"nearest_O_Å": 1.572, "its_metals": "Zn at 1.60 Å (2 O), Zn at 1.77 Å (3 O)", "Bader_charge_e": -0.12}], "imaginary_wavenumber_cm⁻¹": 371}, "end": {"hydrogen_is": "a hydroxyl", "hydrogen": [{"nearest_O_Å": 0.985, "next_O_Å": 3.07, "between_those_O_Å": 3.08, "nearest_O's_metals": "Zn at 1.92 Å (4 O), Zn at 1.94 Å (4 O), Zn at 2.19 Å (5 O)", "Bader_charge_e": 0.5}], "trapped_electrons": {"of_the_highest_filled_level": "Zn with 2 O has 21% (and gains 0.77 e), Zn with 3 O has 11% (and gains 0.29 e)", "closest_of_those_metals": "Zn–Zn at 2.36 Å, against 2.78 in the perfect film"}}, "end_over_the_start_eV": {"r²SCAN": 0.65, "HSE06": 0.55, "DD-PBE0": 0.56, "HISS": 0.61}, "barrier's_range_across_methods": {"eV": 0.06, "percent_of_their_mean": 5}, "zero-point_change_eV": -0.03, "rates": {"100 °C": {"prefactor_THz": 170.0, "log10_of_the_rate_per_second": {"HSE06": -4.1, "DD-PBE0": -4.2, "HISS": -4.9, "HSE06, relaxed": -4.1}, "range_in_decades": 0.9, "H's_rate_over_D's": 1.6}, "250 °C": {"prefactor_THz": 150.0, "log10_of_the_rate_per_second": {"HSE06": 1.1, "DD-PBE0": 1.0, "HISS": 0.5, "HSE06, relaxed": 1.1}, "range_in_decades": 0.6, "H's_rate_over_D's": 1.4}, "400 °C": {"prefactor_THz": 130.0, "log10_of_the_rate_per_second": {"HSE06": 4.0, "DD-PBE0": 3.9, "HISS": 3.5, "HSE06, relaxed": 4.0}, "range_in_decades": 0.5, "H's_rate_over_D's": 1.3}}, "notes": ["At the saddle, in r²SCAN, the highest filled level lies over the conduction edge or within 0.3 eV of it, so in a larger cell the band may take its electrons.", "At the end, in r²SCAN, the highest filled level lies over the conduction edge or within 0.3 eV of it, so in a larger cell the band may take its electrons.", "At the end, relaxing in HSE06 led to another structure, with a move of 1.2 Å, so that has no value."]}]}], "note_on_the_runs": "A run of rough relaxations has up to four, with the time of all and the steps of the longest.", "run_times": ["rough r²SCAN relaxations of a search, in our DFT code, 27 runs (151 atoms): 52 to 544 s each on 8 vCPUs (AMD EPYC).", "rough r²SCAN bands, with their saddles and descents, in our DFT code, 99 runs (151 atoms): 107 to 1,447 s each on 8 vCPUs (AMD EPYC, Intel Xeon).", "a rough r²SCAN saddle and its descents, in our DFT code (151 atoms): 872 s on 4 vCPUs (Intel Xeon).", "r²SCAN saddle search and single point, in our DFT code, 6 runs (151 atoms): 133 to 178 s each on 8 vCPUs (AMD EPYC).", "single points in HSE06, DD-PBE0, HISS, with the search for lower states, in our DFT code, 6 runs (151 atoms): 38 to 55 s each on one H100.", "HSE06 saddle search and single point, in our DFT code, 3 runs (151 atoms): 24 to 32 s each on one H100.", "r²SCAN relaxation and single point, in our DFT code, 5 runs (151 atoms): 115 to 207 s each on 8 vCPUs (AMD EPYC, AMD EPYC 9755).", "HSE06 relaxation and single point, in our DFT code, 3 runs (151 atoms): 26 to 28 s each on one H100.", "the whole cell's rough r²SCAN force constants, by finite differences, in our DFT code, 5 runs (151 atoms): 135 to 167 s each on one H100.", "single points in HSE06, DD-PBE0, HISS, with the search for lower states, in our DFT code, 4 runs (151 atoms): 464 to 574 s each on 16 vCPUs (AMD EPYC).", "HSE06 saddle search and single point, in our DFT code, 2 runs (151 atoms): 487 to 1,740 s each on 16 vCPUs (AMD EPYC).", "HSE06 relaxation and single point, in our DFT code, 2 runs (151 atoms): 239 to 539 s each on 16 vCPUs (AMD EPYC).", "the whole cell's rough r²SCAN force constants, by finite differences, in our DFT code, 3 runs (151 atoms): 7,836 to 10,201 s each on 4 vCPUs (AMD EPYC).", "single points in r²SCAN, HSE06, DD-PBE0, HISS, with the search for lower states, in our DFT code, 2 runs (151 atoms): 37 to 38 s each on one H100."]}